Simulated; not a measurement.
{"formula": "MoO2Br2", "space_group": "Cc", "property": "Bader charges", "method": {"name": "r²SCAN+rVV10, with Bader's analysis of the density", "program": "our DFT code", "known_error": "In our tests on over 100 crystals, our DFT code's and VASP's mean charges of an element differed by 0.01 e in the median, and by about 0.3 e at most, in perchlorates, where our DFT code's match a calculation with all the electrons."}, "notes": ["A Bader charge is not an oxidation state: in a salt it's usually smaller, and in an alloy it also counts how the atoms share the space.", "Our own script averages the atoms' charges, and gives any maximum of the density on a bond between two like atoms of a non-metal or metalloid to those atoms.", "The remaining notes are on the crystal's structure and ground state.", "The gap in r²SCAN+rVV10 is typically 20 to 30% too narrow, by our tests."], "values": {"mean_charges_e": {"Mo": 2.52, "O": -0.93, "Br": -0.33}, "mean_basin_volumes_Å3": {"Mo": 10.2, "O": 14.4, "Br": 36.0}}, "structure": {"cell": {"a": 15.43, "b": 3.91, "c": 7.65, "beta": 104.21}, "sites": [["Mo", "4a", 0, 0.0686, 0], ["O", "4a", 0, 0.0111, 0.7742], ["O", "4a", 0, 0.4927, 0.5197], ["Br", "4a", 0.1611, 0.0198, 0.6227], ["Br", "4a", 0.3389, 0.4805, 0.9632]], "relaxed_in": "r²SCAN+rVV10", "starting_structure": "a calculated one from the Materials Project"}, "ground_state": {"method": "r²SCAN+rVV10", "program": "our DFT code", "energy_above_hull_meV_per_atom": 0, "magnetic_order": "none"}, "run_times": {"this_property": ["Our DFT code, r²SCAN+rVV10 single point with Bader charges (10 atoms, 160 k-points): 55 s on 4 vCPUs (AMD EPYC)."]}}